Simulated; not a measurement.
{"layers_of": "O", "formula": "O", "series": "Only the coverage changes.", "face": "Pt(111)", "about": "Part of a network of reactions for the thermal atomic layer deposition of Pt on itself. The slab was cut from the crystal at rev-vdW-DF2's lattice (a = 3.954 Å), and is 6.8 Å thick, with its lowest 50% of atoms held. In rev-vdW-DF2's tests of this slab with Cl, CO and an adatom, a finer k-mesh than the energies' moved an energy of adsorption by up to 0.02 eV (1.5%), a wider cell (where the site was the same) by 0.03 eV (1.7%), and more held layers by 0.04 eV (2.7%), where the percentages are of those energies' mean size.", "method": "Plane-wave PAW DFT in our DFT code. rev-vdW-DF2 made the structures and vibrations, from starts that learned potentials proposed, and r²SCAN+rVV10, optB88-vdW and RPBE are single points on those structures. optB88-vdW is close kin to rev-vdW-DF2, so their agreement shows little. RPBE has no dispersion, so it binds large fragments too weakly, to the slab and to each other. A star marks what is adsorbed. Energies are electronic, with no zero-point energy unless they say so. PET-MAD ran with D3 dispersion. The slab is Pt76, with its lowest 38 atoms held, in a cell of 1.29 nm² by 22.5 Å, with a dipole correction. Its k-mesh is 2×2 shifted for structures and 3×3 shifted for energies, which are extrapolated from a Gaussian smearing of 0.2 eV. Each energy had a search for lower electronic states. rev-vdW-DF2's also tested for a magnet, and the other methods have spin only where it found one. Each layer is the lowest that was found with every copy whole and touching the slab, and with no atom of the slab over about 1.8 Å from its site. It has to repeat with the cell, so an order that doesn't fit is missed. Copies may not come within bonding distance, of about 1.25 single bonds, except by metal, Si or B atoms, or as bare P. Nothing here tests a layer against breaking up, or against a compound of the film.", "known_errors": ["Against 9 binding energies of H, O and small molecules on Ru, Rh and Ir, derived from measurements, the mean absolute error was 0.33 eV (29% of the mean size) in rev-vdW-DF2, 0.49 (43%) in r²SCAN+rVV10, 0.33 (29%) in optB88-vdW and 0.29 (25%) in RPBE. In rev-vdW-DF2, all of them were too strong. RPBE's error is mostly that of NH₃ and two alkanes, which it binds too weakly or not at all. In rev-vdW-DF2, 7 differences between them of over 0.2 eV (0.61 on average) were 25% off, and 100% had the right sign. So rev-vdW-DF2 missed our pass mark (0.2 eV and 25%, with differences under 50% off and 85% right in sign). Trends between faces are barely tested. No measured case had a halogen, a precursor or a large ligand, or was on Mo or a compound.", "Against the 7 densest layers seen in vacuum on Ru and Rh, the mean absolute error was 0.10 of a layer (17% of the mean size) in rev-vdW-DF2, 0.14 (23%) in r²SCAN+rVV10, 0.10 (17%) in optB88-vdW and 0.08 (14%) in RPBE. Ours end where one more molecule binds by under 30 kT, partly at assumed temperatures, and Cl's and Br's were 56% and 31% too dense in rev-vdW-DF2, though slow sticking may limit the measured ones. Against 2 measured falls of binding with coverage on Ru, the mean absolute error was 0.18 eV (41% of the mean size) in rev-vdW-DF2, 0.15 (34%) in r²SCAN+rVV10, 0.18 (40%) in optB88-vdW and 0.07 (16%) in RPBE. So rev-vdW-DF2 met our pass mark (20% in the layers, and 0.2 eV and 50% in the falls). No measured case was of a large ligand, or on Mo or a compound.", "For 42 random fragments and faces, a search twice as long from another seed differed by 0.010 eV a copy on average over 216 counts (4% of their mean change with coverage), and 0.24 at worst, where no atom of the slab had moved by over 0.8 Å. Where one had, it was 0.037 eV a copy on average over 69 counts (11% of their mean change with coverage), and 0.23 at worst.", "In 54 random cases with no spin in the narrower cells, VASP's r²SCAN+rVV10 gave the changes in a copy's mean energy with coverage within 0.011 eV of this program's on average (2.4% of their mean size), and 0.05 eV at worst."], "search": "At each count the learned potential PET-MAD began 64 to 80 relaxations, of ordered and random arrangements and of changes to the lowest. Another learned potential also ranked the lowest, with short anneals. DFT relaxed up to 4 of each count, and a lower one may exist.", "reaction": "½ O2(g) → O*", "how_to_read": "A further copy's energy is the mean for those added since the row before. Structures have z from the clean slab's highest atom. Only the last listed copy vibrates, with everything else still, and it needn't be a typical one.", "clean_face_in_rev-vdW-DF2": {"sides_Å": [[12.19, 0.0], [-6.09, 10.55]], "repeats_of_its_smallest_cell": 19, "work_function_eV": 5.95, "highest_atoms_Å": "Pt -1.60 6.85 -2.30; Pt -1.92 9.63 -2.30; Pt 1.61 0.18 -2.30; Pt 1.29 2.96 -2.30; Pt 0.96 5.74 -2.30; Pt 0.64 8.51 -2.30; Pt 3.85 1.85 -2.30; Pt 3.53 4.63 -2.30; Pt 3.21 7.40 -2.30; Pt 2.89 10.18 -2.30; Pt 6.42 0.74 -2.30; Pt 6.10 3.52 -2.30; Pt 5.78 6.29 -2.30; Pt 5.45 9.07 -2.30; Pt 8.66 2.40 -2.30; Pt 8.34 5.18 -2.30; Pt -4.17 7.96 -2.30; Pt 11.23 1.29 -2.30; Pt -1.28 4.07 -2.30; Pt -3.20 6.67 0.00; Pt -3.52 9.45 0.00; Pt 0.01 0.00 0.00; Pt -0.31 2.78 0.00; Pt -0.63 5.56 0.00; Pt -0.96 8.34 0.00; Pt 2.25 1.67 0.00; Pt 1.93 4.45 0.00; Pt 1.61 7.23 0.00; Pt 1.29 10.01 0.00; Pt 4.82 0.56 0.00; Pt 4.50 3.34 0.00; Pt 4.18 6.12 0.00; Pt 3.86 8.89 0.00; Pt 7.06 2.23 0.00; Pt 6.74 5.01 0.00; Pt 6.42 7.78 0.00; Pt 9.63 1.12 0.00; Pt 9.31 3.89 0.00"}, "layers": [{"copies": 1, "per_nm²": 0.8, "each_further_copy_eV": {"rev-vdW-DF2": -1.35, "r²SCAN+rVV10": -1.51, "optB88-vdW": -1.34, "RPBE": -0.82, "range": "0.69 eV, 55% of their mean size (0.17 eV without RPBE)", "signs": "agree"}, "in_rev-vdW-DF2": {"copies_by_their_bonds": {"O to 3 Pt": 1}, "bonds_to_the_slab_Å": {"O–Pt": "2.04"}, "mean_bader_charge_e": -0.7, "work_function_eV": 5.97, "largest_move_of_a_slab_atom_Å": 0.14, "the_last_copy's_wavenumbers_cm-1": "377 379 410", "structure_Å": "O 8.02 0.93 1.12"}}, {"copies": 3, "per_nm²": 2.3, "each_further_copy_eV": {"rev-vdW-DF2": -1.28, "r²SCAN+rVV10": -1.42, "optB88-vdW": -1.26, "RPBE": -0.77, "range": "0.65 eV, 55% of their mean size (0.16 eV without RPBE)", "signs": "agree"}, "mean_of_all_copies_eV": {"rev-vdW-DF2": -1.3, "r²SCAN+rVV10": -1.45, "optB88-vdW": -1.29, "RPBE": -0.79}, "in_rev-vdW-DF2": {"copies_by_their_bonds": {"O to 3 Pt": 3}, "bonds_to_the_slab_Å": {"O–Pt": "2.03 to 2.04"}, "to_the_nearest_other_copy_Å": "5.62", "mean_bader_charge_e": -0.69, "work_function_eV": 6.02, "largest_move_of_a_slab_atom_Å": 0.12, "the_last_copy's_wavenumbers_cm-1": "379 384 433", "structure_Å": "O 0.66 1.49 1.17; O 7.68 3.71 1.17; O 2.24 8.68 1.17"}}, {"copies": 6, "per_nm²": 4.7, "each_further_copy_eV": {"rev-vdW-DF2": -1.04, "r²SCAN+rVV10": -1.18, "optB88-vdW": -1.01, "RPBE": -0.51, "range": "0.67 eV, 72% of their mean size (0.17 eV without RPBE)", "signs": "agree"}, "mean_of_all_copies_eV": {"rev-vdW-DF2": -1.17, "r²SCAN+rVV10": -1.32, "optB88-vdW": -1.15, "RPBE": -0.65}, "in_rev-vdW-DF2": {"copies_by_their_bonds": {"O to 3 Pt": 6}, "bonds_to_the_slab_Å": {"O–Pt": "2.02 to 2.06"}, "to_the_nearest_other_copy_Å": "2.95 to 4.74", "mean_bader_charge_e": -0.69, "work_function_eV": 6.14, "largest_move_of_a_slab_atom_Å": 0.22, "the_last_copy's_wavenumbers_cm-1": "386 400 439", "structure_Å": "O 8.03 0.90 1.19; O 2.81 3.11 1.20; O 5.19 4.89 1.17; O -5.13 9.25 1.19; O -2.32 5.34 1.18; O 0.05 7.11 1.19"}}, {"copies": 9, "per_nm²": 7.0, "each_further_copy_eV": {"rev-vdW-DF2": -0.73, "r²SCAN+rVV10": -0.88, "optB88-vdW": -0.68, "RPBE": -0.16, "range": "0.72 eV, 118% of their mean size (0.20 eV without RPBE)", "signs": "agree"}, "mean_of_all_copies_eV": {"rev-vdW-DF2": -1.02, "r²SCAN+rVV10": -1.17, "optB88-vdW": -0.99, "RPBE": -0.49}, "in_rev-vdW-DF2": {"copies_by_their_bonds": {"O to 3 Pt": 9}, "bonds_to_the_slab_Å": {"O–Pt": "2.01 to 2.07"}, "to_the_nearest_other_copy_Å": "2.83 to 2.95", "mean_bader_charge_e": -0.68, "work_function_eV": 6.27, "largest_move_of_a_slab_atom_Å": 0.18, "the_last_copy's_wavenumbers_cm-1": "383 414 459", "structure_Å": "O 7.95 0.96 1.16; O 2.83 3.19 1.20; O 5.18 4.88 1.19; O -5.22 9.21 1.19; O -2.32 5.38 1.19; O -0.04 7.06 1.18; O 10.34 2.55 1.17; O 3.29 0.35 1.20; O 2.36 8.69 1.19"}}, {"copies": 12, "per_nm²": 9.3, "each_further_copy_eV": {"rev-vdW-DF2": -0.33, "r²SCAN+rVV10": -0.47, "optB88-vdW": -0.27, "RPBE": 0.26, "range": "0.73 eV, 220% of their mean size (0.20 eV without RPBE)", "signs": "differ, but only by RPBE's"}, "mean_of_all_copies_eV": {"rev-vdW-DF2": -0.85, "r²SCAN+rVV10": -1.0, "optB88-vdW": -0.81, "RPBE": -0.3}, "in_rev-vdW-DF2": {"copies_by_their_bonds": {"O to 3 Pt": 12}, "bonds_to_the_slab_Å": {"O–Pt": "2.00 to 2.05"}, "to_the_nearest_other_copy_Å": "2.78 to 2.80", "mean_bader_charge_e": -0.67, "work_function_eV": 6.4, "largest_move_of_a_slab_atom_Å": 0.14, "the_last_copy's_wavenumbers_cm-1": "395 427 461", "structure_Å": "O -2.60 8.02 1.21; O 2.26 8.68 1.16; O 7.69 3.73 1.20; O 0.01 7.04 1.15; O -5.23 9.34 1.20; O 10.30 2.57 1.20; O 4.82 7.57 1.15; O 3.33 0.40 1.20; O 2.87 3.15 1.16; O 5.11 4.81 1.16; O 0.33 4.27 1.16; O 7.99 0.90 1.20"}}, {"copies": 15, "per_nm²": 11.7, "mean_of_all_copies_eV": {"rev-vdW-DF2": -0.73, "r²SCAN+rVV10": -0.85, "optB88-vdW": -0.71, "RPBE": -0.2}, "in_rev-vdW-DF2": {"copies_by_their_bonds": {"O to 3 Pt": 13, "O to 2 Pt": 2}, "bonds_to_the_slab_Å": {"O–Pt": "1.90 to 2.08"}, "to_the_nearest_other_copy_Å": "2.53 to 2.83", "mean_bader_charge_e": -0.66, "work_function_eV": 6.69, "largest_move_of_a_slab_atom_Å": 1.73, "the_last_copy_is_bonded": "O to 3 Pt", "the_last_copy's_wavenumbers_cm-1": "384 415 528", "structure_Å": "O 5.28 3.33 1.96; O 10.25 2.55 1.14; O -0.25 9.94 1.20; O 4.51 10.36 1.13; O 7.74 3.55 1.33; O 2.35 8.72 1.18; O -2.25 5.37 1.11; O 0.11 7.03 1.14; O 3.22 0.45 1.14; O 4.75 6.02 1.88; O -2.56 8.14 1.12; O 0.39 4.24 1.16; O -5.18 9.23 1.12; O 2.90 3.21 1.10; O 7.32 6.55 1.36"}}, {"copies": 16, "per_nm²": 12.4, "mean_of_all_copies_eV": {"rev-vdW-DF2": -0.54, "r²SCAN+rVV10": -0.68, "optB88-vdW": -0.5, "RPBE": 0.02}, "in_rev-vdW-DF2": {"copies_by_their_bonds": {"O to 3 Pt": 16}, "bonds_to_the_slab_Å": {"O–Pt": "2.00 to 2.07"}, "to_the_nearest_other_copy_Å": "2.71 to 2.81", "mean_bader_charge_e": -0.65, "work_function_eV": 6.48, "largest_move_of_a_slab_atom_Å": 0.14, "the_last_copy's_wavenumbers_cm-1": "384 433 466", "structure_Å": "O 4.76 7.63 1.17; O -5.11 9.30 1.18; O 7.72 3.70 1.14; O -0.33 9.76 1.19; O 3.18 0.32 1.20; O 2.54 5.97 1.16; O 7.40 6.53 1.17; O -2.24 5.44 1.17; O 5.12 4.82 1.12; O 0.00 7.07 1.17; O 2.86 3.10 1.16; O 5.45 2.03 1.15; O 4.50 10.37 1.18; O 10.31 2.58 1.18; O 8.01 0.86 1.17; O 0.33 4.21 1.17"}}, {"copies": 17, "per_nm²": 13.2, "each_further_copy_eV": {"rev-vdW-DF2": 0.81, "r²SCAN+rVV10": 0.76, "optB88-vdW": 0.89, "RPBE": 1.45, "range": "0.69 eV, 71% of their mean size (0.13 eV without RPBE)", "signs": "agree"}, "mean_of_all_copies_eV": {"rev-vdW-DF2": -0.46, "r²SCAN+rVV10": -0.6, "optB88-vdW": -0.42, "RPBE": 0.11}, "in_rev-vdW-DF2": {"copies_by_their_bonds": {"O to 3 Pt": 17}, "bonds_to_the_slab_Å": {"O–Pt": "2.00 to 2.08"}, "to_the_nearest_other_copy_Å": "2.69 to 2.80", "mean_bader_charge_e": -0.65, "work_function_eV": 6.54, "largest_move_of_a_slab_atom_Å": 0.14, "the_last_copy's_wavenumbers_cm-1": "373 404 450", "structure_Å": "O 2.24 8.72 1.15; O 8.01 0.92 1.13; O 4.81 7.60 1.15; O -5.09 9.29 1.20; O 10.31 2.58 1.19; O 2.55 5.92 1.13; O 0.33 4.20 1.19; O -0.38 9.78 1.18; O 7.42 6.53 1.19; O 3.17 0.33 1.19; O 7.71 3.70 1.15; O 5.13 4.82 1.13; O -2.25 5.41 1.18; O 2.86 3.09 1.17; O -0.04 7.04 1.17; O 5.45 2.03 1.15; O -1.54 -0.16 1.18"}}, {"copies": 19, "per_nm²": 14.8, "each_further_copy_eV": {"rev-vdW-DF2": 0.99, "r²SCAN+rVV10": 0.97, "optB88-vdW": 1.07, "RPBE": 1.63, "range": "0.66 eV, 57% of their mean size (0.10 eV without RPBE)", "signs": "agree"}, "mean_of_all_copies_eV": {"rev-vdW-DF2": -0.31, "r²SCAN+rVV10": -0.43, "optB88-vdW": -0.26, "RPBE": 0.27}, "in_rev-vdW-DF2": {"copies_by_their_bonds": {"O to 3 Pt": 19}, "bonds_to_the_slab_Å": {"O–Pt": "2.04"}, "to_the_nearest_other_copy_Å": "2.80", "mean_bader_charge_e": -0.64, "work_function_eV": 6.67, "largest_move_of_a_slab_atom_Å": 0.08, "the_last_copy's_wavenumbers_cm-1": "370 372 433", "structure_Å": "O 2.24 8.70 1.16; O 8.02 0.92 1.16; O 4.81 7.59 1.16; O -5.13 9.25 1.16; O 10.26 2.59 1.16; O 0.64 1.48 1.16; O 2.57 5.92 1.16; O 0.32 4.25 1.16; O -0.32 9.81 1.16; O 7.38 6.48 1.16; O 3.21 0.37 1.16; O 7.70 3.70 1.16; O 5.13 4.81 1.16; O -2.25 5.37 1.16; O 2.89 3.14 1.16; O 0.00 7.03 1.16; O 5.45 2.03 1.16; O -2.57 8.14 1.16; O -1.60 -0.19 1.17"}}], "denser_layers": "With 20 copies PET-MAD's relaxations left no such layer: two copies came within bonding distance (29 starts); one of the slab's atoms left its site (3 starts). DFT didn't try that count. So the last row is where the search ended, and a real layer may saturate before or after it.", "unevenness": "In rev-vdW-DF2 these counts lie above patches of a thinner and a denser layer: 16 (1.03 eV a cell), 17 (0.57 eV a cell). Either the copies gather into islands, or the denser layer rebuilds the face, or the cell or the search missed a lower arrangement.", "lower_structures": ["In rev-vdW-DF2, with 15 in the cell, a start in which one of the slab's atoms left its site ended 0.30 eV a cell lower, so that layer is at best metastable."], "whether_the_methods_agree_on_further_copies": {"margin_eV": 0.05, "on_each_member's_sign": {"agree": 6, "disagree": 1}, "on_each_pair's_order": {"agree": 21, "disagree": 0}}, "doubts": ["Some of these results are doubtful; see the notes after them."], "notes_on_the_results": {"doubts": ["With 15 in the cell, atoms of the slab move by up to 1.7 Å, which the listed structures don't show. So those energies include a lifting of atoms or a rebuilding of the face, which wasn't searched for itself. They can lie several eV a cell above the lowest, so no further copy's energy is listed between such a row and the next."]}, "run_times": ["a search for a fragment's layers with the learned potential PET-MAD (98 atoms): 1,029 s on 16 vCPUs (AMD EPYC).", "anneals by molecular dynamics, and relaxations with a learned potential, and not DFT, 9 runs (77 to 95 atoms): 57 to 140 s each on one shared H100.", "relaxations with a learned potential, and not DFT, 9 runs (77 to 95 atoms): 1 s each on one shared H100.", "rev-vdW-DF2 relaxation of a slab in our DFT code, 32 runs (76 to 95 atoms): 48 to 345 s each on 16 vCPUs (AMD EPYC, Intel Xeon).", "rev-vdW-DF2 single point on a slab in our DFT code, with a search for lower electronic states, 11 runs (76 to 95 atoms): 46 to 1,494 s each on 16 vCPUs (AMD EPYC, Intel Xeon).", "r²SCAN+rVV10 single point on a slab in our DFT code, with a search for lower electronic states, 10 runs (76 to 95 atoms): 208 to 881 s each on 16 vCPUs (AMD EPYC, Intel Xeon).", "optB88-vdW single point on a slab in our DFT code, with a search for lower electronic states, 10 runs (76 to 95 atoms): 55 to 143 s each on 16 vCPUs (AMD EPYC, Intel Xeon).", "RPBE single point on a slab in our DFT code, with a search for lower electronic states, 10 runs (76 to 95 atoms): 58 to 182 s each on 16 vCPUs (AMD EPYC, Intel Xeon).", "rev-vdW-DF2 force constants of an adsorbate by finite differences in our DFT code, 9 runs (77 to 95 atoms): 124 to 259 s each on 16 vCPUs (AMD EPYC, Intel Xeon)."]}